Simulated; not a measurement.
{"formula": "KSrMn2Br8", "space_group": "P-3", "property": "band gap", "method": {"name": "HSE06, without phonons or spin–orbit coupling", "program": "dft", "known_error": "In our tests HSE06 and r²SCAN disagreed on which magnets are half-metals, as on Co₂MnSi and Co₂FeSi, and we have no test of one spin's gap against measurement."}, "notes": ["HSE06 exaggerates a metal's splitting of the spins, and can make a half-metal of one that really has no such gap, or no moments.", "The calculation keeps the crystal's symmetry, so it could miss a gap that needs orbitals or charges to order, or atoms to pair.", "The remaining notes are on the crystal's structure and ground state.", "r²SCAN+U+rVV10 can choose the wrong magnetic order, or give one to a crystal that really has none."], "caution": "The crystal's structure or ground state is in some doubt; see the notes after the results.", "values": {"band_gap_eV": 0.0, "gap_of_one_spin_eV": 5.68, "sizes_of_the_largest_moments_within_atomic_spheres_μB": {"Mn": 4.28}}, "structure": {"cell": {"a": 6.81, "c": 10.145}, "sites": [["K", "1a", 0, 0, 0], ["Sr", "1b", 0, 0, 0.5], ["Mn", "2d", "1/3", "2/3", 0.2359], ["Br", "2d", "1/3", "2/3", -0.0048], ["Br", "6g", -0.0207, 0.3277, 0.3084]], "relaxed_in": "r²SCAN+U+rVV10 (U = 1.7 eV on Mn)", "starting_structure": "a calculated one from the Alexandria database"}, "ground_state": {"method": "r²SCAN+U+rVV10", "program": "dft", "energy_above_hull_meV_per_atom": 152, "band_gap_eV": 0.0, "magnetic_order": "ferromagnetic", "kind_of_order_is_decided_in_this_method": false}, "notes_on_the_results": {"notes": ["It is a half-metal in HSE06: the minority spin has a gap of 5.68 eV, with the Fermi level about 0.9 eV above the gap's lower edge.", "In r²SCAN+U+rVV10 it is a half-metal too.", "The remaining notes are on the crystal's structure and ground state.", "The magnetic order is undecided, since the lowest states are too close to rank with confidence.", "The ground state's Fermi level lies about 0.1 eV below a gap of about 4.0 eV, with 1 hole between them for every 12 atoms.", "The crystal comes out as a metal with its U, which suits insulators: a U favours moments, and an order of charges or orbitals that would open a gap can be missed."]}, "run_times": {"this_property": ["HSE06 single point with band energies (12 atoms, 48 k-points, bands at 6 k-points, spin-polarised): 1.7 min on 16 vCPUs (Intel Xeon).", "HSE06 single point with band energies (12 atoms, 48 k-points, bands at 6 k-points, spin-polarised): 60 s on 32 vCPUs (Intel Xeon).", "PBEsol+U single point, 2 runs (12 atoms, 9 k-points, spin-polarised): 9 to 10 s each on 4 vCPUs (Intel Xeon).", "PBEsol+U search for the lowest filling of the orbitals (12 atoms, 9 k-points, spin-polarised, light settings): 11 s on 4 vCPUs (Intel Xeon).", "Together these used 61 vCPU-minutes."]}}